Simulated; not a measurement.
{"formula": "PbCu2O2", "space_group": "C2/c", "property": "the gap in a hybrid made for molecules, with unscreened exchange at long range", "method": {"name": "a long-range corrected hybrid, starting from the crystal as relaxed in r²SCAN", "program": "dft", "settings": {"hybrid": "CAM-B3LYP"}, "run_in": "CAM-B3LYP", "as_run": ["The DFT code calculated the crystal as relaxed in r²SCAN, with no atom moved, in CAM-B3LYP, which has 19% exact exchange at short range and 65% at long range, with parameters fitted to molecules."], "in_general": "CAM-B3LYP (Yanai et al., 2004) and LC-ωPBE (Vydrov and Scuseria, 2006) lack a crystal's screening. Spin–orbit coupling and zero-point motion are left out. Allowing for those, in our tests CAM-B3LYP's gaps were 1 to 3 eV too wide in semiconductors and main-group oxides, and LC-ωPBE's 4 to 5, reaching 5 and 7 with partly filled d shells. CAM-B3LYP was within about 1 eV in alkali halides and alkaline-earth fluorides. The DFT code gives the levels and the moments. Our own scripts find the band edges, taking levels between the k-mesh's points from a like hybrid of shorter range.", "caveats": ["Spin–orbit coupling, which is left out, may narrow this gap. In our tests on 186 insulators with lead, pooled over methods from PBE and r²SCAN to hybrids and G₀W₀, it took 0.3 eV off the gap in the median, and up to 1.4."]}, "notes": ["The DFT code calculated the crystal as relaxed in r²SCAN, with no atom moved, in CAM-B3LYP, which has 19% exact exchange at short range and 65% at long range, with parameters fitted to molecules."], "structure": {"cell": {"a": 8.125, "b": 8.349, "c": 6.013, "beta": 132.51}, "sites": [["Pb", "4e", 0, 0.3769, 0.25], ["Cu", "4a", 0, 0, 0], ["Cu", "4c", 0.25, 0.25, 0], ["O", "8f", 0.1709, 0.1803, 0.2074]], "relaxed_in": "r²SCAN", "starting_structure": "a measured one from the Crystallography Open Database"}, "values": {"band_gap_by_CAM-B3LYP_in_eV": 4.49}, "notes_on_the_results": {"notes": ["Band gap (CAM-B3LYP): 4.49 eV, indirect, from the zone-boundary point k = (0.5, 0.5, 0) to the zone-boundary point k = (0, 1, 0). The least direct gap is 4.69 eV, at the zone-boundary point k = (0, 1, 0). Spin–orbit coupling, which is left out, may narrow this gap. In our tests on 186 insulators with lead, pooled over methods from PBE and r²SCAN to hybrids and G₀W₀, it took 0.3 eV off the gap in the median, and up to 1.4. r²SCAN's own gap is 0.85 eV, from the zone-boundary point k = (0.5, 0.5, −0.5) to the zone-boundary point k = (0, 1, 0), and its least direct gap is 0.99 eV. Here k is in the reciprocal axes of the conventional cell."]}, "run_times": {"this_calculation": ["CAM-B3LYP single point (10 atoms, 5×5×5 k-mesh): 96 s on 16 vCPUs (AMD EPYC).", "The DFT code, double-range-separated hybrid single point with band energies (10 atoms, 5×5×5 k-mesh, bands at 7 k-points): 3.9 min on 16 vCPUs (Intel Xeon).", "Together these used 87 vCPU-minutes."]}}